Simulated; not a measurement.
{"formula": "Eu3Pd4As4", "space_group": "Pmmm", "property": "surface energy and work function", "of": {"face": "(1 1 2)", "termination": "As, with As at 0.18 Å and EuPd at 0.42 Å beneath it as cut"}, "method": {"name": "r²SCAN on a slab", "program": "dft", "known_error": "In our r²SCAN tests on four faces of Fe and Ni, work functions were 0.25 to 1.0 eV too low, and Fe's mean surface energy matched measurement; other magnets' are untested."}, "notes": ["The slab was started in the crystal's magnetic order, and no other was tried at the face.", "The surface stress is rough: in our test on one face of a metal, it went from 0.8 to 1.9 N/m with the mesh and the thickness.", "The moments are sizes, for each element's outermost atoms, however deep those lie. Each is within a sphere whose radius is about 0.4 of its atom's shortest bond, so a change in that bond at the face changes the value by that alone.", "The cut breaks 11.8 Eu–As (3.18 to 3.28 Å), 11.8 Eu–Pd (3.19 to 3.35 Å), 7.1 Pd–As (2.44 to 2.62 Å) and 2.4 Pd–Pd (2.99 Å) bonds per nm², for the two new faces together.", "The slab is bare and stoichiometric. A learned potential (PET-OMat) chose its cut and starting positions, from which r²SCAN relaxed it. A reconstruction may have been missed, and no other thickness was tried.", "The remaining notes are on the crystal's structure and ground state.", "r²SCAN puts Eu's filled 4f levels too high, which narrows the gap of a compound of divalent Eu or closes it, and its volume can be 5% too small.", "r²SCAN can choose the wrong magnetic order in a metal."], "values": {"surface_energy_J_per_m2": 0.88, "work_function_eV": 3.81, "tensile_surface_stress_averaged_over_directions_N_per_m": 0.8, "outer_atoms_move_out_from_slab_middle_A": {"As": -0.15}, "moment_within_spheres_of_topmost_atoms_μB": {"Eu": 6.82}, "their_moment_within_spheres_in_the_crystal_μB": {"Eu": 6.76}}, "structure": {"cell": {"a": 4.16, "b": 4.307, "c": 12.764}, "sites": [["Eu", "1a", 0, 0, 0], ["Eu", "2r", 0, 0.5, 0.2987], ["Pd", "1c", 0, 0, 0.5], ["Pd", "1h", 0.5, 0.5, 0.5], ["Pd", "2s", 0.5, 0, 0.1898], ["As", "2s", 0.5, 0, 0.3828], ["As", "2t", 0.5, 0.5, 0.0997]], "relaxed_in": "r²SCAN", "starting_structure": "a calculated one from the Materials Project", "slab": {"atoms": 88, "thickness_A": 10.8, "surface_cell": {"a": 11.98, "b": 14.1, "gamma": 89.2}}}, "ground_state": {"method": "r²SCAN", "program": "dft", "energy_above_hull_meV_per_atom": 0, "magnetic_order": "antiferromagnetic"}, "run_times": {"this_property": ["The learned potential PET-OMat, first guess at the structure, which DFT may not use (22 atoms): 8 s on 4 vCPUs (AMD EPYC).", "The learned potential PET-OMat, screening and relaxations of candidate slabs, 3 runs (at most 96 atoms): from 29 s (1 face) to 3.5 min (12 faces) on 16 vCPUs (AMD EPYC), summing to 5.0 min.", "r²SCAN relaxation in a fixed cell, 4 runs (spin-polarised, cell with vacuum): from 3.2 min (22 atoms, 45 k-points, 5 steps) to 20 min (66 atoms, 15 k-points, 6 steps) on 16 vCPUs (Intel Xeon), summing to 43 min.", "r²SCAN single point, 7 runs (spin-polarised): from 2.6 min (22 atoms, 91 k-points, cell with vacuum) to 12 min (88 atoms, 20 k-points, cell with vacuum) on 16 vCPUs (Intel Xeon), summing to 45 min.", "Together these used 25 vCPU-hours.", "These runs were for 4 cuts of its faces together."]}}